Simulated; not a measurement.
{"formula": "ScMg3Zn4", "space_group": "I4/mmm", "property": "Bader charges", "method": {"name": "r²SCAN, with Bader's analysis of the density", "program": "our DFT code", "known_error": "In our tests on over 100 crystals, our DFT code's and VASP's mean charges of an element differed by 0.01 e in the median, and by about 0.3 e at most, in perchlorates, where our DFT code's match a calculation with all the electrons."}, "notes": ["A Bader charge is not an oxidation state: in a salt it's usually smaller, and in an alloy it also counts how the atoms share the space.", "Our own script averages the atoms' charges, and gives any maximum of the density on a bond between two like atoms of a non-metal or metalloid to those atoms.", "Electrons between the atoms, as in an electride, count as an atom's unless the density has a maximum there."], "values": {"mean_charges_e": {"Sc": 1.39, "Mg": 1.54, "Zn": -1.5}, "mean_basin_volumes_Å3": {"Sc": 12.2, "Mg": 6.4, "Zn": 27.2}}, "structure": {"cell": {"a": 4.626, "c": 13.106}, "sites": [["Sc", "2a", 0, 0, 0], ["Mg", "2b", 0, 0, 0.5], ["Mg", "4e", 0, 0, 0.2484], ["Zn", "8g", 0, 0.5, 0.1245]], "relaxed_in": "r²SCAN", "starting_structure": "a calculated one from the Alexandria database"}, "ground_state": {"method": "r²SCAN", "program": "our DFT code", "energy_above_hull_meV_per_atom": 49, "magnetic_order": "none"}, "run_times": {"this_property": ["Our DFT code, r²SCAN single point with Bader charges (8 atoms, 800 k-points): 10 s on 4 vCPUs (AMD EPYC)."]}}